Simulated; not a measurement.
{"formula": "K3Tm3ZrS8", "space_group": "R-3m", "property": "Bader charges", "method": {"name": "r²SCAN+rVV10, with Bader's analysis of the density", "program": "our DFT code", "known_error": "In our tests on ten compounds of lanthanides with 4f in the core, our DFT code's charge on the lanthanide was 0.03 to 0.08 e higher than VASP's, and no other element's differed by more."}, "notes": ["Sites are numbered by element in the order of the structure's list, and are given only where an element's atoms differ by 0.05 e or more.", "A Bader charge is not an oxidation state: in a salt it's usually smaller, and in an alloy it also counts how the atoms share the space.", "Our own script averages the atoms' charges, and gives any maximum of the density on a bond between two like atoms of a non-metal or metalloid to those atoms.", "The remaining notes are on the crystal's structure and ground state.", "Tm is calculated as trivalent, with its 4f electrons held in the core, so their moment and levels are left out. Its PAW file is pslibrary's, regenerated with an added f projector that was set by agreement with VASP.", "Tm's empty 4f level may really lie below the conduction band, and narrow the gap.", "The gap in r²SCAN+rVV10 is usually too narrow, unless a real 4f level lies inside it."], "structure": {"cell": {"a": 7.77, "c": 22.118}, "sites": [["K", "9d", 0.5, 0, 0.5], ["Tm", "9e", 0.5, 0, 0], ["Zr", "3a", 0, 0, 0], ["S", "6c", 0, 0, 0.2665], ["S", "18h", 0.1608, 0.8392, 0.065]], "relaxed_in": "r²SCAN+rVV10", "starting_structure": "a calculated one from the Alexandria database"}, "values": {"mean_charges_e": {"K": 0.82, "Tm": 1.98, "Zr": 2.24, "S": -1.33}, "charges_of_unlike_sites_e": {"S1": -1.38, "S2": -1.31}, "mean_basin_volumes_Å3": {"K": 21.0, "Tm": 14.3, "Zr": 12.6, "S": 32.3}}, "ground_state": {"method": "r²SCAN+rVV10", "program": "our DFT code", "energy_above_hull_meV_per_atom": 0, "magnetic_order_without_4f_moments": "none"}, "notes_on_the_results": {"notes": ["The basins leave out 2% of the cell, where the density is under 0.001 electrons per bohr³."]}, "run_times": {"this_property": ["Our DFT code, r²SCAN+rVV10 single point with Bader charges (15 atoms, 100 k-points): 19 s on 4 vCPUs (AMD EPYC)."]}}